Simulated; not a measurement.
{"material": "amorphous SiO₂/largely crystalline HfO₂ with an oxide layer of 75% Ho and 25% Gd", "family": "dipole layers between amorphous silica and largely crystalline hafnia", "design": {"dopant": "Ho", "codopant": "Gd", "share": 25}, "added_cations_1e14_per_cm2": {"Gd": 1.81, "Ho": 5.44}, "method": "Learned potentials made this structure. NEP89 quenched the two films, and PET-MAD relaxed them, and then, with every mass set to 25 u, melted the middle of the stack at 5000 K, held it at 3200 K for 4.5 ps, cooled it to 1400 K in 9 ps and then to 100 K, and relaxed it. r²SCAN in VASP at 420 eV (PAW, Γ point, dipole correction) then relaxed it for up to 12 steps, towards 0.12 eV/Å. Atoms tagged 0 stayed where the potentials put them, and those tagged 2 moved as one body. A threshold shift is the vacuum step of a blank, which is the same stack with a layer of HfO₂, less this stack's. The learned potential is poor for open 4f shells, so it melted Y in place of Gd, and only the DFT relaxation tells the two apart. There Gd is trivalent, with its 4f electrons held in the core, so their levels are left out of the gap. The learned potential is poor for open 4f shells, so it melted Y in place of Ho, and only the DFT relaxation tells the two apart. There Ho is trivalent, with its 4f electrons held in the core, so their levels are left out of the gap. Our DFT code has no PAW file of Eu, Gd or Yb with 4f in the core, so VASP calculated these cells. The undoped ones are our DFT code's.", "check_against_measurements": "This method missed its check: for six elements, differences between mean shifts were 0.32 V off, where 0.25 was allowed and predicting no change gives 0.44. That supports a large change's direction, and not its size. The other quantities are unchecked. Measured with Gd alone, in other stacks: about −0.35 V from a cap of unknown dose, though +0.11 V without the gate's silicon overlayer (Caraveo-Frescas et al., Applied Physics Letters, 2012). No measured shift was compared for Ho.", "limits": "There is no silicon channel, gate metal or fixed charge, and the layer was put at the interface by hand. The potentials have no explicit long-range electrostatics. PET-MAD's energies favour large dipoles more than r²SCAN's do, so it probably exaggerates differences between layers. The slab's free faces can set its gap. The melt's height is fixed by an assumed volume for each oxide, which the added thickness mostly repeats.", "note": "This is one small glass. Its step scatters from glass to glass by 0.6 to 1.2 V, depending on the layer, so only the mean of many is a prediction. A state's shares are of its weight inside VASP's PAW spheres, and another division would give other shares.", "caution": "Some of these results are doubtful; see the notes after them.", "zero_of_the_shifts": "The blank only adds HfO₂ to HfO₂, which should shift nothing, yet its vacuum step lies 0.26 ± 0.05 V from that of the stack with no layer, for an unknown cause. So the zero of these shifts is unsure by about that much, and those from the blank were mostly more negative than the measured ones. This layer's mean shift is negative from the blank and positive from the stack with no layer, so the calculation doesn't show which way it moves a threshold.", "threshold_shift_of_all_cells_V": {"mean": -0.245, "standard_error": 0.076, "cells": 127, "mean_from_the_stack_with_no_layer": 0.015}, "r2SCAN": {"vacuum_step_hafnia_less_silica_eV": -2.531, "slab_gap_eV": 3.201, "highest_filled_state_shares": {"O": 0.93, "Si": 0.0, "Hf": 0.0, "Ho": 0.07, "Gd": 0.0}, "lowest_empty_state_shares": {"O": 0.15, "Si": 0.0, "Hf": 0.84, "Ho": 0.0, "Gd": 0.01}, "threshold_shift_V": 1.038, "largest_force_left_eV_per_angstrom": 0.964, "dopants": {"Gd": {"effective_coordination_number": 5.31, "oxygen_bond_angstrom": 2.256, "share_of_its_oxygens_on_Si": 0.18, "share_of_its_oxygens_on_Hf": 0.82}, "Ho": {"effective_coordination_number": 4.93, "oxygen_bond_angstrom": 2.217, "share_of_its_oxygens_on_Si": 0.4, "share_of_its_oxygens_on_Hf": 0.6}}, "Si_O_Si_bridges": 43, "oxygens_on_one_Si": 10, "O_O_bonds": 0}, "HSE06_on_that_structure": {"slab_gap_eV": 4.433}, "structure_from_the_learned_potentials": {"cell_angstrom": [10.5, 10.5, 29.0], "elements": "O Si Si O O Si Si O O Si O O Si O O O O O Si O O O O O O O O O Si O O Si O O O Si Si O O O Si O O O Si O O Si O O Si Si Si O Si O O O O Si O O Si Si Si O Si Si O O O O Hf Hf O Hf Hf O O O Hf Hf O O O O O O O O O O Hf O O O Hf Hf Hf O O O O O O Hf O Hf O O O O O O O O O Hf Hf Hf O O O Hf O O O Hf O O Hf Hf Hf O O Hf O O Hf O O Hf O Hf Ho O Ho Ho Gd O O Ho O O O O Ho O O O Gd O Ho O", "tags": "10001011111010010011000010101010111011110000100001011100011010100010011012111211221212221212222112122111222112121122222121111112121121222211112211111111111111111111", "positions_angstrom": [[10.107, 0.028, 9.815], [2.773, 7.508, 5.974], [5.548, 6.995, 6.778], [3.584, 1.217, 7.719], [2.487, 1.794, 10.226], [3.217, 6.475, 8.484], [10.226, 4.78, 10.495], [2.582, 2.99, 12.727], [4.425, 10.43, 9.682], [4.674, 9.358, 10.871], [8.401, 2.406, 9.103], [2.497, 7.604, 7.573], [1.653, 2.559, 11.441], [8.548, 8.969, 5.816], [0.393, 4.509, 6.552], [1.232, 7.696, 12.221], [6.854, 7.806, 7.29], [10.115, 5.268, 8.915], [3.79, 1.392, 9.332], [5.367, 7.908, 10.621], [9.142, 8.653, 8.386], [6.147, 5.694, 6.016], [2.276, 0.732, 5.586], [8.913, 0.657, 7.353], [1.143, 4.042, 10.831], [10.33, 0.14, 5.209], [0.608, 1.493, 12.015], [8.212, 4.478, 7.26], [8.454, 6.265, 12.48], [4.796, 1.503, 5.436], [9.247, 3.653, 11.135], [2.027, 4.667, 6.506], [2.814, 6.772, 10.028], [5.748, 10.168, 11.865], [4.836, 2.56, 9.788], [0.05, 9.358, 8.807], [5.484, 4.009, 9.493], [3.158, 9.071, 11.379], [4.467, 6.403, 12.659], [2.568, 2.666, 15.461], [6.69, 4.342, 6.717], [7.545, 0.778, 5.092], [4.416, 7.71, 5.822], [2.776, 3.269, 6.096], [7.157, 0.34, 11.252], [5.593, 3.934, 7.859], [2.401, 5.958, 5.538], [9.656, 5.201, 7.368], [9.346, 6.672, 6.757], [7.22, 1.947, 11.514], [8.824, 0.057, 5.821], [2.83, 3.672, 14.176], [2.082, 7.922, 10.894], [0.969, 8.501, 9.849], [1.202, 10.078, 5.914], [2.55, 5.073, 7.994], [4.798, 6.534, 8.138], [9.72, 6.068, 11.389], [4.839, 5.242, 10.321], [6.364, 1.635, 5.85], [6.956, 4.157, 10.106], [6.475, 1.238, 7.432], [7.951, 2.999, 10.532], [3.366, 1.736, 6.203], [7.773, 1.135, 8.415], [0.888, 9.844, 7.504], [5.384, 6.414, 11.376], [8.456, 7.984, 7.082], [6.737, 3.186, 5.605], [4.45, 3.894, 14.32], [7.278, 0.141, 9.642], [1.851, 8.677, 5.32], [4.559, 3.199, 19.719], [4.594, 2.2, 23.482], [4.893, 6.82, 19.193], [9.812, 0.81, 18.573], [1.102, 8.887, 19.767], [2.843, 1.052, 23.906], [8.06, 4.479, 18.057], [2.503, 7.536, 19.385], [2.841, 10.117, 22.378], [6.346, 10.116, 22.377], [0.758, 2.074, 17.873], [4.594, 3.453, 21.9], [8.796, 9.609, 15.381], [6.346, 8.743, 23.847], [9.844, 8.742, 23.858], [8.105, 8.705, 21.895], [0.942, 8.328, 14.977], [2.841, 6.304, 23.907], [6.338, 9.579, 20.176], [4.594, 0.728, 22.091], [9.841, 4.862, 22.382], [8.093, 5.981, 22.087], [6.345, 1.051, 23.905], [2.853, 9.908, 20.266], [8.223, 8.64, 19.777], [4.593, 7.45, 23.478], [3.07, 5.928, 18.351], [1.085, 8.704, 21.895], [8.096, 3.455, 21.898], [9.859, 10.046, 20.278], [2.862, 10.436, 16.225], [9.9, 2.16, 20.058], [1.093, 0.732, 22.089], [2.84, 4.864, 22.385], [4.592, 5.978, 22.092], [1.112, 3.388, 19.686], [6.384, 4.589, 20.154], [6.345, 3.492, 23.853], [2.144, 5.135, 14.382], [8.096, 0.731, 22.086], [8.34, 9.78, 18.169], [2.889, 4.634, 20.259], [1.092, 3.453, 21.902], [2.839, 8.744, 23.846], [6.343, 6.303, 23.905], [8.096, 2.198, 23.48], [6.343, 4.865, 22.382], [6.308, 5.654, 18.286], [4.594, 8.703, 21.895], [8.845, 5.226, 13.686], [3.528, 7.064, 16.673], [4.298, 9.081, 16.164], [0.58, 9.658, 17.928], [9.816, 4.604, 20.228], [1.277, 4.909, 18.252], [8.095, 7.45, 23.478], [5.814, 10.464, 15.7], [9.839, 3.49, 23.856], [2.653, 1.637, 17.153], [10.138, 8.635, 16.316], [1.09, 7.451, 23.479], [6.291, 5.68, 16.252], [9.84, 6.299, 23.907], [9.844, 10.112, 22.38], [9.843, 1.047, 23.907], [1.091, 5.979, 22.091], [4.437, 8.644, 19.808], [9.687, 6.656, 16.362], [2.83, 2.225, 19.297], [8.046, 3.193, 19.732], [2.843, 3.493, 23.858], [1.092, 2.198, 23.484], [0.486, 6.568, 13.91], [8.208, 1.867, 18.153], [5.364, 2.123, 15.287], [8.078, 4.636, 15.66], [7.211, 9.18, 14.086], [4.671, 1.918, 17.411], [7.656, 7.047, 18.787], [4.48, 6.089, 14.782], [6.228, 2.054, 19.776], [10.058, 7.588, 19.701], [8.735, 7.692, 13.2], [5.334, 8.114, 14.729], [10.424, 10.019, 11.808], [6.968, 6.193, 11.835], [4.851, 9.409, 18.03], [7.255, 2.783, 15.401], [9.742, 5.898, 18.465], [8.25, 10.177, 12.224], [6.416, 0.547, 18.075], [4.521, 4.494, 18.144]]}, "structure_after_r2SCAN": {"cell_angstrom": [10.5, 10.5, 29.0], "elements": "O Si Si O O Si Si O O Si O O Si O O O O O Si O O O O O O O O O Si O O Si O O O Si Si O O O Si O O O Si O O Si O O Si Si Si O Si O O O O Si O O Si Si Si O Si Si O O O O Hf Hf O Hf Hf O O O Hf Hf O O O O O O O O O O Hf O O O Hf Hf Hf O O O O O O Hf O Hf O O O O O O O O O Hf Hf Hf O O O Hf O O O Hf O O Hf Hf Hf O O Hf O O Hf O O Hf O Hf Ho O Ho Ho Gd O O Ho O O O O Ho O O O Gd O Ho O", "tags": "10001011111010010011000010101010111011110000100001011100011010100010011012111211221212221212222112122111222112121122222121111112121121222211112211111111111111111111", "positions_angstrom": [[10.226, -0.068, 9.954], [2.773, 7.508, 5.974], [5.548, 6.995, 6.778], [3.584, 1.217, 7.719], [2.509, 1.572, 10.18], [3.217, 6.475, 8.484], [10.368, 4.718, 10.436], [2.861, 3.036, 12.436], [4.626, 10.457, 9.522], [4.827, 9.377, 10.696], [8.485, 2.362, 9.121], [2.497, 7.604, 7.573], [1.759, 2.471, 11.334], [8.548, 8.969, 5.816], [0.393, 4.509, 6.552], [1.278, 8.112, 12.096], [6.854, 7.806, 7.29], [10.115, 5.268, 8.915], [3.864, 1.37, 9.298], [5.622, 7.993, 10.406], [9.142, 8.653, 8.386], [6.147, 5.694, 6.016], [2.276, 0.732, 5.586], [8.913, 0.657, 7.353], [1.236, 3.874, 10.614], [10.33, 0.14, 5.209], [0.726, 1.555, 12.149], [8.212, 4.478, 7.26], [8.722, 6.252, 12.357], [4.796, 1.503, 5.436], [9.304, 3.694, 11.127], [2.027, 4.667, 6.506], [2.864, 6.738, 10.052], [5.757, 10.229, 11.793], [4.787, 2.623, 9.826], [0.05, 9.358, 8.807], [5.516, 4.026, 9.484], [3.298, 9.091, 11.128], [4.734, 6.663, 12.469], [2.823, 2.907, 15.088], [6.69, 4.342, 6.717], [7.545, 0.778, 5.092], [4.416, 7.71, 5.822], [2.776, 3.269, 6.096], [7.158, 0.39, 11.234], [5.593, 3.934, 7.859], [2.401, 5.958, 5.538], [9.656, 5.201, 7.368], [9.346, 6.672, 6.757], [7.243, 1.999, 11.515], [8.824, 0.057, 5.821], [3.066, 3.891, 13.782], [2.126, 8.029, 10.72], [1.031, 8.318, 9.576], [1.202, 10.078, 5.914], [2.55, 5.073, 7.994], [4.798, 6.534, 8.138], [10.105, 6.02, 11.409], [4.986, 5.325, 10.284], [6.364, 1.635, 5.85], [7.016, 4.134, 10.038], [6.475, 1.238, 7.432], [8.022, 3.018, 10.514], [3.366, 1.736, 6.203], [7.773, 1.135, 8.415], [0.888, 9.844, 7.504], [5.654, 6.537, 11.195], [8.456, 7.984, 7.082], [6.737, 3.186, 5.605], [4.694, 4.039, 13.901], [7.326, 0.153, 9.644], [1.851, 8.677, 5.32], [4.961, 3.448, 18.907], [5.116, 2.588, 22.709], [5.392, 7.191, 18.583], [10.296, 1.353, 17.904], [1.693, 9.417, 19.051], [3.365, 1.44, 23.133], [8.528, 4.871, 17.404], [3.016, 8.008, 18.687], [3.363, 10.506, 21.606], [6.869, 10.504, 21.604], [1.117, 2.708, 17.215], [5.116, 3.841, 21.127], [10.041, 10.102, 14.478], [6.868, 9.131, 23.074], [10.366, 9.13, 23.085], [8.627, 9.093, 21.122], [1.971, 8.588, 14.812], [3.364, 6.692, 23.134], [6.889, 9.981, 19.395], [5.116, 1.117, 21.318], [10.364, 5.25, 21.61], [8.616, 6.369, 21.314], [6.867, 1.439, 23.132], [3.437, 10.367, 19.518], [8.722, 9.133, 18.912], [5.116, 7.839, 22.706], [3.554, 6.272, 17.82], [1.608, 9.093, 21.122], [8.618, 3.843, 21.125], [10.36, 10.444, 19.523], [3.54, 10.892, 15.378], [10.306, 2.59, 19.419], [1.615, 1.12, 21.317], [3.362, 5.252, 21.612], [5.114, 6.366, 21.319], [1.536, 3.868, 18.966], [6.907, 4.983, 19.46], [6.867, 3.881, 23.08], [2.357, 5.318, 13.971], [8.618, 1.12, 21.314], [8.938, 10.274, 17.296], [3.373, 4.992, 19.533], [1.615, 3.842, 21.13], [3.362, 9.132, 23.074], [6.866, 6.691, 23.133], [8.618, 2.587, 22.708], [6.866, 5.253, 21.609], [6.785, 6.045, 17.672], [5.117, 9.091, 21.122], [8.948, 5.189, 13.563], [3.997, 7.287, 16.128], [4.622, 9.212, 15.476], [1.514, 10.628, 17.281], [10.347, 5.104, 19.488], [1.768, 5.375, 17.548], [8.617, 7.839, 22.705], [6.241, 10.545, 15.043], [10.362, 3.879, 23.084], [2.905, 1.763, 16.697], [11.037, 9.197, 15.866], [1.612, 7.84, 22.707], [6.785, 5.741, 15.688], [10.363, 6.687, 23.134], [10.366, 10.501, 21.608], [10.366, 1.436, 23.135], [1.613, 6.367, 21.318], [4.996, 9.066, 19.033], [10.294, 7.334, 15.602], [3.158, 2.559, 18.706], [8.471, 3.595, 19.024], [3.366, 3.882, 23.085], [1.615, 2.586, 22.712], [0.842, 6.89, 13.767], [8.758, 2.397, 17.313], [5.137, 1.925, 14.444], [8.17, 4.152, 15.272], [7.85, 9.266, 14.125], [4.89, 2.157, 16.857], [8.138, 7.488, 18.062], [4.97, 6.146, 14.471], [6.744, 2.468, 18.92], [10.689, 8.304, 18.219], [9.078, 7.69, 12.998], [5.953, 8.107, 14.434], [10.487, 10.102, 12.021], [7.255, 6.254, 11.624], [5.292, 9.768, 17.253], [7.009, 2.489, 15.271], [10.217, 6.292, 17.541], [8.287, 10.248, 12.165], [6.906, 1.126, 16.994], [5.013, 4.837, 17.496]]}, "notes_on_the_results": {"known_limit": "Where our DFT code holds a lanthanide's 4f shell in the core, it uses pslibrary's PAW files with an added f projector. That projector was set by agreement with VASP, so a repeat in VASP isn't wholly independent. "}, "run_times": ["melt and quench of 2 cells with the learned potential PET-MAD, 64 runs (164 atoms): 2,476 to 5,236 s each on 4 vCPUs (AMD EPYC, Intel Xeon).", "r²SCAN relaxation in VASP, 128 runs (164 atoms): 1,748 to 6,874 s each on 16 vCPUs (AMD EPYC, Intel Xeon).", "HSE06 single point in VASP, 4 runs (164 atoms): 1,313 to 2,103 s each on 16 vCPUs (AMD EPYC, Intel Xeon)."]}